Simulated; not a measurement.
{"formula": "Pt2Zn11", "space_group": "I-43m", "property": "relaxed structure and formation energy", "method": {"name": "r²SCAN", "program": "dft", "known_error": "On alloys and other crystals with few anions or none in our tests, it missed measured formation enthalpies by 0.05 eV per atom and volumes by 1.5% on average. Its competing phases and elements may have used any of our builds. Put on one zero, their energies agreed within 0.13 meV per atom in nine of ten, but about one magnetic run in fifty ended in another state."}, "notes": ["A learned potential took the relaxation's first steps, and DFT finished it. No distortion of lower symmetry was looked for, except any that an order of spins or orbitals brings, so the crystal may be unstable against one.", "The values with spin–orbit coupling rest on a further run, with no atom moved. All the others leave it out.", "The hull is built from a list of measured and predicted phases of these elements, in the same method. Most of those were relaxed by a learned potential and then loosely by DFT, which in a few left the potential's cell as it was.", "In our tests the cohesive energies of 22 transition metals missed by 0.4 eV per atom on average, and a compound carries its elements' errors in proportion.", "The states at the Fermi level are averaged over about 0.1 eV.", "A label such as Zn1 counts that element's sites, in the structure's order.", "The formation energy is relative to fcc Pt and hcp Zn.", "Our list of phases has no other structure of this formula, so none was compared."], "structure": {"cell": {"a": 9.03}, "sites": [["Pt", "8c", 0.1734, 0.1734, 0.1734], ["Zn", "8c", 0.3909, 0.3909, 0.3909], ["Zn", "12e", 0.3575, 0, 0], ["Zn", "24g", 0.1871, 0.1871, 0.4624]], "relaxed_in": "r²SCAN", "before_relaxation": {"source": "a calculated one from the Alexandria database", "space_group": "I-43m", "cell": {"a": 9.152}, "sites": [["Pt", "8c", 0.1731, 0.1731, 0.1731], ["Zn", "8c", 0.3905, 0.3905, 0.3905], ["Zn", "12e", 0.3579, 0, 0], ["Zn", "24g", 0.1865, 0.1865, 0.4632]]}}, "values": {"formation_energy_eV_per_atom": -0.306, "energy_above_hull_meV_per_atom": 0, "cohesive_energy_eV_per_atom": 2.42, "band_gap_eV": 0.0, "states_at_fermi_level_per_eV_per_atom": 0.11, "unenhanced_sommerfeld_coefficient_mJ_per_K2_per_mol_of_atoms": 0.26, "density_g_per_cm3": 10.01, "volume_Å3_per_atom": 14.16, "magnetic_order": "none", "formation_energy_with_spin_orbit_eV_per_atom": -0.297, "band_gap_with_spin_orbit_eV": 0.0, "states_at_fermi_level_with_spin_orbit_per_eV_per_atom": 0.11, "dimensions_of_bonding": 3, "is_polar": false, "nearest_neighbours_Å": {"Zn–Zn": 2.57, "Pt–Zn": 2.61}, "neighbours": {"Pt": "12 Zn at 2.61 to 2.77 Å [distorted icosahedron]", "Zn1": "9 Zn (3 at 2.64, 3 at 2.68 and 3 at 2.79 Å) and 3 Pt at 2.68 Å [icosahedron]", "Zn2": "11 Zn at 2.57 to 2.89 Å and 2 Pt at 2.77 Å", "Zn3": "9 Zn at 2.57 to 2.89 Å and 2 Pt at 2.61 and 2.62 Å"}, "lowest_mixture_of_other_formulas": [{"formula": "Pt3Zn22", "space_group": "C2/m", "share_of_atoms": 0.74, "formation_energy_eV_per_atom": -0.234, "structure_is_by_analogy": true}, {"formula": "PtZn3", "space_group": "I4/mmm", "share_of_atoms": 0.26, "formation_energy_eV_per_atom": -0.441, "structure_is_from": "the Materials Project"}], "energy_above_that_mixture_meV_per_atom": -18}, "notes_on_the_results": {"notes": ["The relaxed crystal is itself among the listed phases, one built by analogy with a form of Ni₂Zn₁₁.", "No lower state came from starting with parallel spins."]}, "run_times": {"relaxation_and_ground_state": ["The learned potential PET-MAD, first guess at the structure, which DFT may not use (26 atoms): 8 s on 4 vCPUs (AMD EPYC).", "r²SCAN single point, 2 runs (26 atoms): 19 s (5×5×5 k-mesh, light settings) and 21 s (3×3×3 k-mesh, spin-polarised) on 4 vCPUs (Intel Xeon).", "r²SCAN single point, 3 runs (26 atoms): from 13 s (5×5×5 k-mesh, spin-polarised, light settings) to 19 s (7×7×7 k-mesh) on 16 vCPUs (Intel Xeon), summing to 45 s.", "r²SCAN relaxation (26 atoms, 5×5×5 k-mesh, 4 steps): 18 s on 16 vCPUs (Intel Xeon).", "r²SCAN single point with band energies (26 atoms, 5×5×5 k-mesh, bands at 47 k-points): 27 s on 16 vCPUs (Intel Xeon).", "r²SCAN single point with density of states (26 atoms, 4×4×4 k-mesh, 8×8×8 k-mesh for the density of states): 23 s on 16 vCPUs (Intel Xeon).", "r²SCAN+SOC single point with density of states (26 atoms, 4×4×4 k-mesh, 8×8×8 k-mesh for the density of states): 99 s on 16 vCPUs (Intel Xeon).", "Together these used 60 vCPU-minutes."]}}